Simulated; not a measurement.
{"formula": "CdGaON", "space_group": "Pca2_1", "property": "Bader charges", "method": {"name": "r²SCAN, with Bader's analysis of the density", "program": "our DFT code", "known_error": "In our tests on over 100 crystals, our DFT code's and VASP's mean charges of an element differed by 0.01 e in the median, and by about 0.3 e at most, in perchlorates, where our DFT code's match a calculation with all the electrons."}, "notes": ["A Bader charge is not an oxidation state: in a salt it's usually smaller, and in an alloy it also counts how the atoms share the space.", "Our own script averages the atoms' charges, and gives any maximum of the density on a bond between two like atoms of a non-metal or metalloid to those atoms.", "The remaining notes are on the crystal's structure and ground state.", "The gap of an oxide of Zn, Cd, In or tetravalent Sn in r²SCAN is often half the real one."], "values": {"mean_charges_e": {"Cd": 1.15, "Ga": 1.71, "O": -1.28, "N": -1.59}, "mean_basin_volumes_Å3": {"Cd": 16.6, "Ga": 9.3, "O": 13.7, "N": 14.1}}, "structure": {"cell": {"a": 5.803, "b": 6.92, "c": 5.347}, "sites": [["Cd", "4a", 0.0711, 0.1448, 0], ["Ga", "4a", 0.0909, 0.6051, 0.0097], ["O", "4a", 0.0479, 0.1516, 0.4268], ["N", "4a", 0.1042, 0.5937, 0.3694]], "relaxed_in": "r²SCAN", "starting_structure": "a calculated one from the Open Quantum Materials Database"}, "ground_state": {"method": "r²SCAN", "program": "our DFT code", "energy_above_hull_meV_per_atom": 51, "magnetic_order": "none"}, "run_times": {"this_property": ["Our DFT code, r²SCAN single point with Bader charges (16 atoms, 200 k-points): 40 s on 4 vCPUs (AMD EPYC)."]}}